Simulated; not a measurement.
{"formula": "LiB3O5", "space_group": "Pna2_1", "property": "spin–orbit splittings at the band edges", "method": {"name": "r²SCAN with spin–orbit coupling", "program": "dft", "known_error": "In our tests on 11 semiconductors with no atom heavier than tellurium, r²SCAN's split-off energies were typically 5% under the measured ones (in Carrier and Wei, arXiv:cond-mat/0403409), while its gaps are usually too narrow, and its spin splittings have had only one test against measurement (Sakano et al., arXiv:1205.3005)."}, "notes": ["The bands, and so the gap, were made self-consistent with spin–orbit coupling, with no atom moved.", "The remaining notes are on the crystal's structure and ground state.", "The gap in r²SCAN is typically 20 to 30% too narrow, by our tests."], "structure": {"cell": {"a": 8.383, "b": 7.346, "c": 5.188}, "sites": [["Li", "4a", 0.0826, 0.0685, 0], ["B", "4a", 0.0093, 0.6647, 0.1368], ["B", "4a", 0.1575, 0.7486, 0.7591], ["B", "4a", 0.195, 0.4422, 0.9407], ["O", "4a", 0.0589, 0.7986, 0.963], ["O", "4a", 0.0854, 0.5033, 0.1412], ["O", "4a", 0.1164, 0.2941, 0.7934], ["O", "4a", 0.1601, 0.8733, 0.5637], ["O", "4a", 0.2405, 0.5901, 0.7596]], "relaxed_in": "r²SCAN", "starting_structure": "a measured one from the Crystallography Open Database"}, "values": {"r²SCAN_gap_without_the_coupling_eV": 7.17, "r²SCAN_gap_with_the_coupling_eV": 7.17, "valence_top_at": "Γ", "conduction_bottom_at": "Γ", "valence_spin_splitting_meV": 0, "valence_spin_splitting_coefficient_α_eV_Å": "under 0.05", "conduction_spin_splitting_meV": 0, "conduction_spin_splitting_coefficient_α_eV_Å": "under 0.05"}, "measured": ["Measured: band gap 7.78 eV (298 K, direct).", "Measured: band gap 7.75 eV (298 K, direct)."], "ground_state": {"method": "r²SCAN", "program": "dft", "energy_above_hull_meV_per_atom": 0, "magnetic_order": "none"}, "notes_on_the_results": {"notes": ["Without the coupling, neither edge is a threefold level that lies clear of the other bands, so no split-off energy is given.", "Spins at the valence edge: the band's two branches lie within 1 meV of each other. Near Γ they have no splitting that is linear in k, or one with a coefficient under 0.05 eV Å.", "Spins at the conduction edge: the band's two branches lie within 1 meV of each other. Near Γ they have no splitting that is linear in k, or one with a coefficient under 0.05 eV Å."]}, "run_times": {"this_property": ["r²SCAN+SOC single point with band energies (36 atoms, 45 k-points, with a search for the band edges over many further k-points): 83 s on 16 vCPUs (AMD EPYC)."]}}